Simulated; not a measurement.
{"material": "amorphous Ta₀.₆Sc₀.₄O₂.₁ on GaN", "family": "amorphous insulators on GaN and silicon carbide", "design": {"channel": "GaN", "host": "Ta", "guest": "Sc", "share": 0.4, "nitrogen": 0}, "what": "one periodic stack of amorphous Ta₀.₆Sc₀.₄O₂.₁ and GaN(0001), with two interfaces", "formula": "Ga120Sc14Ta20H18N120O80", "method": "Quenched from the melt with the learned potential PET-MAD, and partly relaxed in r²SCAN with the channel's inner planes held. The barriers use this stack's line-up, HSE06 edges for the channel, and dielectric-dependent PBE0 edges for the vibrating glass. The channel is two mirrored halves, whose backs are capped with hydrogen and face each other across a gap.", "check_against_measurements": {"summary": "Barriers for holes were compared with 18 photoemission values from three groups, mostly of simple oxides on GaN. A change of insulator within one group's values was 0.63 eV off, against 1.03 eV for predicting no change, but among the metal oxides alone it was hardly better than predicting no change. Barriers for electrons failed the same check (1.6 eV off, no better than no change), and oxynitrides, the interface's own dipole and the other properties are unchecked.", "properties": {"barrier for holes": {"bar": "missed, with an error in a change of 0.63 eV, where 0.5 was allowed and predicting no change gives 1.03", "least_change_taken_as_resolved": "0.65 eV"}}, "failed": {"barrier for electrons": "an error in a change of 1.63 eV, against a bar of 0.50 and 1.60 for predicting no change"}}, "known_limit": "Against 12 measured cases on GaN and SiC, ten of this method's conduction edges were within about 0.8 eV, as often high as low. MgO's was about 3 eV too low, and that of an oxide of Al and Ti 1.5 eV too high. So a change in the barrier for electrons between insulators was no better than predicting none.", "caveats": ["By our own rule, a cell is partly crystallised if its cations' strongest Bragg peak is over half a perfect crystal's. Glassy ones have 0.15 to 0.4 of it, and some lie between.", "The hybrid's gaps of these glasses can miss those of real films by about 2 eV either way. Silica's is 9.9 eV against a measured 8.9 (Afanas'ev and Stesmans, 2000), and MgO's barriers on GaN are 2.3 eV for holes and 0.1 for electrons, against a measured 1.2 and 2.8 (Supardan and colleagues, 2019)."], "against_photoemission": "This very pair wasn't compared. In the check's Ta₂O₅ on GaN, the insulator's conduction edge over the channel's valence edge is 0.78 eV above one group's measured value, and the barrier for holes is 0.44 eV above one group's measured value. This design may miss by another amount.", "quench_ps": 13.8, "partly_crystallised": false, "strongest_bragg_peak_of_the_cations": 0.369, "barriers_ev": {"electrons": 1.506, "holes": 1.226}, "r2scan_gap_at_one_k_point_ev": 2.425, "largest_force_left_ev_angstrom": 0.04, "structure_from_learned_potential": {"lattice_angstrom": [[9.567, 5.524, 0.0], [-9.567, 5.524, 0.0], [0.0, 0.0, 46.56]], "sites_fractional": [["Ga", 0.0049, 0.5013, 0.6029], ["Ga", 0.1759, 0.838, 0.6031], ["Ga", 0.009, 0.006, 0.6035], ["Ga", 0.1735, 0.3404, 0.6035], ["Ga", 0.342, 0.6717, 0.6009], ["Ga", 0.3415, 0.1696, 0.6026], ["Ga", 0.5121, 0.5045, 0.6039], ["Ga", 0.6751, 0.8378, 0.6018], ["Ga", 0.5075, 0.0027, 0.6009], ["Ga", 0.6721, 0.3356, 0.6027], ["Ga", 0.8418, 0.6749, 0.601], ["Ga", 0.8395, 0.1702, 0.6019], ["N", 0.1717, 0.6695, 0.5894], ["N", 0.3404, 0.003, 0.5885], ["N", 0.1748, 0.173, 0.5898], ["N", 0.3426, 0.5032, 0.5897], ["N", 0.5091, 0.8384, 0.5874], ["N", 0.5058, 0.3346, 0.5888], ["N", 0.6739, 0.6727, 0.5881], ["N", 0.8424, 0.0045, 0.5889], ["N", 0.673, 0.1704, 0.5884], ["N", 0.8389, 0.5034, 0.5891], ["N", 0.0111, 0.8415, 0.5887], ["N", 0.0062, 0.3359, 0.5885], ["Ga", 0.1669, 0.6672, 0.5471], ["Ga", 0.3339, 0.0003, 0.5468], ["Ga", 0.1676, 0.1675, 0.5475], ["Ga", 0.3347, 0.4998, 0.5473], ["Ga", 0.5015, 0.8342, 0.5462], ["Ga", 0.5007, 0.3335, 0.5471], ["Ga", 0.667, 0.6672, 0.5467], ["Ga", 0.8346, 0.0004, 0.547], ["Ga", 0.6675, 0.1674, 0.5467], ["Ga", 0.8339, 0.5, 0.547], ["Ga", 0.0018, 0.835, 0.5469], ["Ga", 0.001, 0.3336, 0.5469], ["N", 0.0, 0.5, 0.5331], ["N", 0.1667, 0.8333, 0.5331], ["N", 0.0, 0.0, 0.5331], ["N", 0.1667, 0.3333, 0.5331], ["N", 0.3333, 0.6667, 0.5331], ["N", 0.3333, 0.1667, 0.5331], ["N", 0.5, 0.5, 0.5331], ["N", 0.6667, 0.8333, 0.5331], ["N", 0.5, 0.0, 0.5331], ["N", 0.6667, 0.3333, 0.5331], ["N", 0.8333, 0.6667, 0.5331], ["N", 0.8333, 0.1667, 0.5331], ["Ga", 0.0, 0.5, 0.491], ["Ga", 0.1667, 0.8333, 0.491], ["Ga", 0.0, 0.0, 0.491], ["Ga", 0.1667, 0.3333, 0.491], ["Ga", 0.3333, 0.6667, 0.491], ["Ga", 0.3333, 0.1667, 0.491], ["Ga", 0.5, 0.5, 0.491], ["Ga", 0.6667, 0.8333, 0.491], ["Ga", 0.5, 0.0, 0.491], ["Ga", 0.6667, 0.3333, 0.491], ["Ga", 0.8333, 0.6667, 0.491], ["Ga", 0.8333, 0.1667, 0.491], ["N", 0.1667, 0.6667, 0.4773], ["N", 0.3333, 1.0, 0.4773], ["N", 0.1667, 0.1667, 0.4773], ["N", 0.3333, 0.5, 0.4773], ["N", 0.5, 0.8333, 0.4773], ["N", 0.5, 0.3333, 0.4773], ["N", 0.6667, 0.6667, 0.4773], ["N", 0.8333, 1.0, 0.4773], ["N", 0.6667, 0.1667, 0.4773], ["N", 0.8333, 0.5, 0.4773], ["N", 0.0, 0.8333, 0.4773], ["N", 1.0, 0.3333, 0.4773], ["Ga", 0.1667, 0.6667, 0.4353], ["Ga", 0.3333, 1.0, 0.4353], ["Ga", 0.1667, 0.1667, 0.4353], ["Ga", 0.3333, 0.5, 0.4353], ["Ga", 0.5, 0.8333, 0.4353], ["Ga", 0.5, 0.3333, 0.4353], ["Ga", 0.6667, 0.6667, 0.4353], ["Ga", 0.8333, 1.0, 0.4353], ["Ga", 0.6667, 0.1667, 0.4353], ["Ga", 0.8333, 0.5, 0.4353], ["Ga", 0.0, 0.8333, 0.4353], ["Ga", 1.0, 0.3333, 0.4353], ["N", 0.0, 0.5, 0.4215], ["N", 0.1667, 0.8333, 0.4215], ["N", 0.0, 0.0, 0.4215], ["N", 0.1667, 0.3333, 0.4215], ["N", 0.3333, 0.6667, 0.4215], ["N", 0.3333, 0.1667, 0.4215], ["N", 0.5, 0.5, 0.4215], ["N", 0.6667, 0.8333, 0.4215], ["N", 0.5, 0.0, 0.4215], ["N", 0.6667, 0.3333, 0.4215], ["N", 0.8333, 0.6667, 0.4215], ["N", 0.8333, 0.1667, 0.4215], ["Ga", 0.0, 0.5, 0.3795], ["Ga", 0.1667, 0.8333, 0.3795], ["Ga", 0.0, 0.0, 0.3795], ["Ga", 0.1667, 0.3333, 0.3795], ["Ga", 0.3333, 0.6667, 0.3795], ["Ga", 0.3333, 0.1667, 0.3795], ["Ga", 0.5, 0.5, 0.3795], ["Ga", 0.6667, 0.8333, 0.3795], ["Ga", 0.5, 0.0, 0.3795], ["Ga", 0.6667, 0.3333, 0.3795], ["Ga", 0.8333, 0.6667, 0.3795], ["Ga", 0.8333, 0.1667, 0.3795], ["N", 0.1667, 0.6667, 0.3657], ["N", 0.3333, 1.0, 0.3657], ["N", 0.1667, 0.1667, 0.3657], ["N", 0.3333, 0.5, 0.3657], ["N", 0.5, 0.8333, 0.3657], ["N", 0.5, 0.3333, 0.3657], ["N", 0.6667, 0.6667, 0.3657], ["N", 0.8333, 1.0, 0.3657], ["N", 0.6667, 0.1667, 0.3657], ["N", 0.8333, 0.5, 0.3657], ["N", 0.0, 0.8333, 0.3657], ["N", 1.0, 0.3333, 0.3657], ["H", 0.3333, 1.0, 0.3438], ["H", 0.1667, 0.1667, 0.3438], ["H", 0.3333, 0.5, 0.3438], ["H", 0.5, 0.8333, 0.3438], ["H", 0.6667, 0.6667, 0.3438], ["H", 0.6667, 0.1667, 0.3438], ["H", 0.8333, 0.5, 0.3438], ["H", 0.0, 0.8333, 0.3438], ["H", 1.0, 0.3333, 0.3438], ["Ga", 0.9931, 0.4996, 0.9997], ["Ga", 0.1646, 0.8321, 0.0012], ["Ga", 0.9964, 0.9977, 0.0011], ["Ga", 0.1574, 0.3271, 0.0021], ["Ga", 0.3283, 0.6651, 1.0], ["Ga", 0.3253, 0.1641, 0.9986], ["Ga", 0.4857, 0.4922, 0.9974], ["Ga", 0.6625, 0.8307, 0.0006], ["Ga", 0.4945, 0.9977, 0.9995], ["Ga", 0.6627, 0.3304, 0.0005], ["Ga", 0.8288, 0.663, 0.0036], ["Ga", 0.8287, 0.1655, 0.9981], ["N", 0.1615, 0.6643, 0.0138], ["N", 0.3307, 0.0013, 0.0138], ["N", 0.1616, 0.1622, 0.0149], ["N", 0.3254, 0.4981, 0.0138], ["N", 0.4968, 0.8318, 0.0134], ["N", 0.4934, 0.3303, 0.0123], ["N", 0.6556, 0.6589, 0.0132], ["N", 0.83, 0.9997, 0.0132], ["N", 0.6617, 0.1626, 0.0135], ["N", 0.8276, 0.4961, 0.0151], ["N", 0.9979, 0.8316, 0.0149], ["N", 0.9919, 0.3322, 0.014], ["Ga", 0.1659, 0.666, 0.0557], ["Ga", 0.3337, 0.0011, 0.0556], ["Ga", 0.1666, 0.1659, 0.0562], ["Ga", 0.333, 0.5002, 0.0556], ["Ga", 0.4997, 0.8335, 0.0555], ["Ga", 0.4989, 0.3331, 0.0549], ["Ga", 0.664, 0.6649, 0.0555], ["Ga", 0.8332, 0.0008, 0.0555], ["Ga", 0.6665, 0.166, 0.0553], ["Ga", 0.833, 0.4989, 0.0564], ["Ga", 0.0006, 0.8337, 0.0564], ["Ga", 0.9984, 0.333, 0.0556], ["N", 0.0, 0.5, 0.0695], ["N", 0.1667, 0.8333, 0.0695], ["N", 0.0, 0.0, 0.0695], ["N", 0.1667, 0.3333, 0.0695], ["N", 0.3333, 0.6667, 0.0695], ["N", 0.3333, 0.1667, 0.0695], ["N", 0.5, 0.5, 0.0695], ["N", 0.6667, 0.8333, 0.0695], ["N", 0.5, 0.0, 0.0695], ["N", 0.6667, 0.3333, 0.0695], ["N", 0.8333, 0.6667, 0.0695], ["N", 0.8333, 0.1667, 0.0695], ["Ga", 0.0, 0.5, 0.1116], ["Ga", 0.1667, 0.8333, 0.1116], ["Ga", 0.0, 0.0, 0.1116], ["Ga", 0.1667, 0.3333, 0.1116], ["Ga", 0.3333, 0.6667, 0.1116], ["Ga", 0.3333, 0.1667, 0.1116], ["Ga", 0.5, 0.5, 0.1116], ["Ga", 0.6667, 0.8333, 0.1116], ["Ga", 0.5, 0.0, 0.1116], ["Ga", 0.6667, 0.3333, 0.1116], ["Ga", 0.8333, 0.6667, 0.1116], ["Ga", 0.8333, 0.1667, 0.1116], ["N", 0.1667, 0.6667, 0.1253], ["N", 0.3333, 1.0, 0.1253], ["N", 0.1667, 0.1667, 0.1253], ["N", 0.3333, 0.5, 0.1253], ["N", 0.5, 0.8333, 0.1253], ["N", 0.5, 0.3333, 0.1253], ["N", 0.6667, 0.6667, 0.1253], ["N", 0.8333, 1.0, 0.1253], ["N", 0.6667, 0.1667, 0.1253], ["N", 0.8333, 0.5, 0.1253], ["N", 0.0, 0.8333, 0.1253], ["N", 1.0, 0.3333, 0.1253], ["Ga", 0.1667, 0.6667, 0.1673], ["Ga", 0.3333, 1.0, 0.1673], ["Ga", 0.1667, 0.1667, 0.1673], ["Ga", 0.3333, 0.5, 0.1673], ["Ga", 0.5, 0.8333, 0.1673], ["Ga", 0.5, 0.3333, 0.1673], ["Ga", 0.6667, 0.6667, 0.1673], ["Ga", 0.8333, 1.0, 0.1673], ["Ga", 0.6667, 0.1667, 0.1673], ["Ga", 0.8333, 0.5, 0.1673], ["Ga", 0.0, 0.8333, 0.1673], ["Ga", 1.0, 0.3333, 0.1673], ["N", 0.0, 0.5, 0.1811], ["N", 0.1667, 0.8333, 0.1811], ["N", 0.0, 0.0, 0.1811], ["N", 0.1667, 0.3333, 0.1811], ["N", 0.3333, 0.6667, 0.1811], ["N", 0.3333, 0.1667, 0.1811], ["N", 0.5, 0.5, 0.1811], ["N", 0.6667, 0.8333, 0.1811], ["N", 0.5, 0.0, 0.1811], ["N", 0.6667, 0.3333, 0.1811], ["N", 0.8333, 0.6667, 0.1811], ["N", 0.8333, 0.1667, 0.1811], ["Ga", 0.0, 0.5, 0.2231], ["Ga", 0.1667, 0.8333, 0.2231], ["Ga", 0.0, 0.0, 0.2231], ["Ga", 0.1667, 0.3333, 0.2231], ["Ga", 0.3333, 0.6667, 0.2231], ["Ga", 0.3333, 0.1667, 0.2231], ["Ga", 0.5, 0.5, 0.2231], ["Ga", 0.6667, 0.8333, 0.2231], ["Ga", 0.5, 0.0, 0.2231], ["Ga", 0.6667, 0.3333, 0.2231], ["Ga", 0.8333, 0.6667, 0.2231], ["Ga", 0.8333, 0.1667, 0.2231], ["N", 0.1667, 0.6667, 0.2369], ["N", 0.3333, 1.0, 0.2369], ["N", 0.1667, 0.1667, 0.2369], ["N", 0.3333, 0.5, 0.2369], ["N", 0.5, 0.8333, 0.2369], ["N", 0.5, 0.3333, 0.2369], ["N", 0.6667, 0.6667, 0.2369], ["N", 0.8333, 1.0, 0.2369], ["N", 0.6667, 0.1667, 0.2369], ["N", 0.8333, 0.5, 0.2369], ["N", 0.0, 0.8333, 0.2369], ["N", 1.0, 0.3333, 0.2369], ["H", 0.3333, 1.0, 0.2588], ["H", 0.1667, 0.1667, 0.2588], ["H", 0.3333, 0.5, 0.2588], ["H", 0.5, 0.8333, 0.2588], ["H", 0.6667, 0.6667, 0.2588], ["H", 0.6667, 0.1667, 0.2588], ["H", 0.8333, 0.5, 0.2588], ["H", 0.0, 0.8333, 0.2588], ["H", 1.0, 0.3333, 0.2588], ["O", 0.692, 0.8257, 0.9614], ["O", 0.4912, 0.7041, 0.7952], ["Ta", 0.3303, 0.8211, 0.9351], ["Sc", 0.7219, 0.5242, 0.6614], ["O", 0.7531, 0.7489, 0.7938], ["O", 0.0347, 0.5028, 0.8555], ["Ta", 0.8496, 0.7151, 0.7219], ["O", 0.374, 0.8551, 0.6875], ["Ta", 0.8212, 0.8032, 0.9409], ["Sc", 0.2031, 0.2034, 0.6695], ["Sc", 0.3924, 0.1779, 0.8872], ["O", 0.4267, 0.7384, 0.8561], ["Ta", 0.6166, 0.821, 0.7687], ["O", 0.0726, 0.878, 0.8031], ["O", 0.5137, 0.0047, 0.6415], ["O", 0.8213, 0.1754, 0.9582], ["O", 0.5826, 0.264, 0.9092], ["O", 0.2059, 0.7323, 0.7383], ["O", 0.3106, 0.9959, 0.9138], ["O", 0.8567, 0.3536, 0.9122], ["O", 0.0036, 0.8139, 0.9185], ["Ta", 0.1249, 0.7735, 0.77], ["O", 0.5625, 0.3099, 0.8582], ["O", 0.805, 0.5682, 0.7476], ["Sc", 0.015, 0.8385, 0.6663], ["Sc", 0.829, 0.0936, 0.8224], ["Sc", 0.6613, 0.5455, 0.7736], ["O", 0.1867, 0.7048, 0.91], ["O", 0.513, 0.4608, 0.81], ["O", 0.6372, 0.6463, 0.8565], ["O", 0.9331, 0.667, 0.6926], ["O", 0.342, 0.1556, 0.6428], ["O", 0.1183, 0.2867, 0.964], ["Ta", 0.3487, 0.014, 0.668], ["Ta", 0.2758, 0.3264, 0.9347], ["Sc", 0.4627, 0.6061, 0.8327], ["O", 0.1719, 0.3457, 0.6437], ["O", 0.3861, 0.7087, 0.639], ["O", 0.946, 0.8013, 0.8636], ["Ta", 0.5212, 0.832, 0.6637], ["O", 0.8594, 0.3216, 0.688], ["Sc", 0.8632, 0.0166, 0.6704], ["O", 0.3876, 0.1494, 0.808], ["O", 0.3303, 0.6942, 0.9609], ["O", 0.1751, 0.3981, 0.9156], ["O", 0.1326, 0.1095, 0.9115], ["O", 0.6795, 0.9684, 0.8476], ["O", 0.5675, 0.5061, 0.6403], ["Ta", 0.1548, 0.9791, 0.9352], ["O", 0.6833, 0.8597, 0.6422], ["O", 0.1972, 0.8648, 0.6431], ["O", 0.0341, 0.6024, 0.7868], ["Ta", 0.5232, 0.9182, 0.8694], ["O", 0.0287, 0.2046, 0.6857], ["O", 0.4924, 0.8349, 0.7425], ["O", 0.9926, 0.3139, 0.8125], ["O", 0.8319, 0.1671, 0.6418], ["O", 0.7758, 0.2777, 0.8423], ["O", 0.9856, 0.9551, 0.9614], ["O", 0.977, 0.4957, 0.96], ["Ta", 0.477, 0.5067, 0.7151], ["O", 0.1982, 0.8595, 0.9616], ["O", 0.6706, 0.1125, 0.8914], ["O", 0.5243, 0.1512, 0.6856], ["O", 0.8511, 0.6062, 0.8258], ["Ta", 0.7256, 0.2983, 0.8806], ["Sc", 0.8046, 0.4924, 0.9377], ["O", 0.839, 0.6628, 0.9641], ["O", 0.0197, 0.4828, 0.6417], ["O", 0.5041, 0.4287, 0.7471], ["O", 0.4172, 0.4522, 0.9597], ["Ta", 0.541, 0.3146, 0.8182], ["Ta", 0.7684, 0.678, 0.8831], ["O", 0.0173, 0.0132, 0.644], ["O", 0.6749, 0.7204, 0.7428], ["O", 0.1793, 0.7925, 0.8477], ["O", 0.6784, 0.0125, 0.6844], ["Sc", 0.6483, 0.1535, 0.9375], ["O", 0.1795, 0.5366, 0.6934], ["O", 0.6952, 0.3741, 0.794], ["O", 0.2766, 0.1541, 0.9592], ["O", 0.0001, 0.1958, 0.8649], ["O", 0.3796, 0.331, 0.9025], ["O", 0.3528, 0.3564, 0.6936], ["O", 0.7006, 0.6151, 0.9212], ["O", 0.4341, 0.013, 0.8529], ["Ta", 0.7003, 0.1892, 0.6684], ["O", 0.2057, 0.0166, 0.6882], ["O", 0.8844, 0.876, 0.6943], ["O", 0.2911, 0.8848, 0.7917], ["O", 0.4895, 0.9975, 0.9594], ["O", 0.6743, 0.3308, 0.961], ["Sc", 0.8931, 0.4553, 0.8144], ["O", 0.4829, 0.8677, 0.9097], ["Ta", 0.3357, 0.7018, 0.7181], ["Ta", 0.0895, 0.3702, 0.8471], ["Sc", 0.0565, 0.6734, 0.8781], ["O", 0.8113, 0.8619, 0.9013], ["O", 0.4907, 0.6968, 0.6922], ["Sc", 0.0028, 0.3485, 0.9399], ["O", 0.3539, 0.5589, 0.7357], ["O", 0.8269, 0.5361, 0.8864], ["O", 0.7353, 0.9951, 0.7853], ["O", 0.9165, 0.9734, 0.8324], ["O", 0.6617, 0.572, 0.6985], ["O", 0.8684, 0.6919, 0.6398], ["O", 0.0144, 0.8244, 0.7463], ["Sc", 0.0216, 0.0242, 0.8728], ["Ta", 0.268, 0.9597, 0.8285], ["O", 0.2106, 0.0613, 0.8555], ["Ta", 0.8956, 0.7954, 0.8201], ["Ta", 0.0527, 0.3887, 0.6712], ["O", 0.6952, 0.3305, 0.6428], ["O", 0.276, 0.4408, 0.8408]]}, "structure_after_r2scan": {"lattice_angstrom": [[9.567, 5.524, 0.0], [-9.567, 5.524, 0.0], [0.0, 0.0, 46.56]], "sites_fractional": [["Ga", 0.0031, 0.4998, 0.6026], ["Ga", 0.174, 0.8366, 0.603], ["Ga", 0.0071, 0.0044, 0.6034], ["Ga", 0.1713, 0.3387, 0.6032], ["Ga", 0.3403, 0.6703, 0.6007], ["Ga", 0.3399, 0.1684, 0.6025], ["Ga", 0.5103, 0.5029, 0.6036], ["Ga", 0.6732, 0.8363, 0.6016], ["Ga", 0.5057, 0.0016, 0.6009], ["Ga", 0.6705, 0.334, 0.6024], ["Ga", 0.84, 0.6732, 0.6006], ["Ga", 0.8379, 0.169, 0.6019], ["N", 0.1702, 0.6682, 0.5893], ["N", 0.3388, 0.0018, 0.5885], ["N", 0.1732, 0.1716, 0.5898], ["N", 0.3407, 0.5019, 0.5896], ["N", 0.5078, 0.8376, 0.5874], ["N", 0.5044, 0.3329, 0.5886], ["N", 0.6725, 0.6717, 0.5879], ["N", 0.8407, 0.0034, 0.589], ["N", 0.6716, 0.169, 0.5883], ["N", 0.8374, 0.5019, 0.589], ["N", 0.0098, 0.8404, 0.5886], ["N", 0.0044, 0.3345, 0.5884], ["Ga", 0.1667, 0.667, 0.5471], ["Ga", 0.3338, 0.0003, 0.5468], ["Ga", 0.1674, 0.1674, 0.5475], ["Ga", 0.3345, 0.4996, 0.5473], ["Ga", 0.5015, 0.8343, 0.5462], ["Ga", 0.5005, 0.3332, 0.547], ["Ga", 0.6669, 0.6672, 0.5466], ["Ga", 0.8345, 0.0004, 0.547], ["Ga", 0.6673, 0.1672, 0.5466], ["Ga", 0.8337, 0.4999, 0.547], ["Ga", 0.0017, 0.8349, 0.5469], ["Ga", 0.0007, 0.3334, 0.5468], ["N", 0.0, 0.5, 0.5331], ["N", 0.1667, 0.8333, 0.5331], ["N", 0.0, 0.0, 0.5331], ["N", 0.1667, 0.3333, 0.5331], ["N", 0.3333, 0.6667, 0.5331], ["N", 0.3333, 0.1667, 0.5331], ["N", 0.5, 0.5, 0.5331], ["N", 0.6667, 0.8333, 0.5331], ["N", 0.5, 0.0, 0.5331], ["N", 0.6667, 0.3333, 0.5331], ["N", 0.8333, 0.6667, 0.5331], ["N", 0.8333, 0.1667, 0.5331], ["Ga", 0.0, 0.5, 0.491], ["Ga", 0.1667, 0.8333, 0.491], ["Ga", 0.0, 0.0, 0.491], ["Ga", 0.1667, 0.3333, 0.491], ["Ga", 0.3333, 0.6667, 0.491], ["Ga", 0.3333, 0.1667, 0.491], ["Ga", 0.5, 0.5, 0.491], ["Ga", 0.6667, 0.8333, 0.491], ["Ga", 0.5, 0.0, 0.491], ["Ga", 0.6667, 0.3333, 0.491], ["Ga", 0.8333, 0.6667, 0.491], ["Ga", 0.8333, 0.1667, 0.491], ["N", 0.1667, 0.6667, 0.4773], ["N", 0.3333, 1.0, 0.4773], ["N", 0.1667, 0.1667, 0.4773], ["N", 0.3333, 0.5, 0.4773], ["N", 0.5, 0.8333, 0.4773], ["N", 0.5, 0.3333, 0.4773], ["N", 0.6667, 0.6667, 0.4773], ["N", 0.8333, 1.0, 0.4773], ["N", 0.6667, 0.1667, 0.4773], ["N", 0.8333, 0.5, 0.4773], ["N", 0.0, 0.8333, 0.4773], ["N", 1.0, 0.3333, 0.4773], ["Ga", 0.1667, 0.6667, 0.4353], ["Ga", 0.3333, 1.0, 0.4353], ["Ga", 0.1667, 0.1667, 0.4353], ["Ga", 0.3333, 0.5, 0.4353], ["Ga", 0.5, 0.8333, 0.4353], ["Ga", 0.5, 0.3333, 0.4353], ["Ga", 0.6667, 0.6667, 0.4353], ["Ga", 0.8333, 1.0, 0.4353], ["Ga", 0.6667, 0.1667, 0.4353], ["Ga", 0.8333, 0.5, 0.4353], ["Ga", 0.0, 0.8333, 0.4353], ["Ga", 1.0, 0.3333, 0.4353], ["N", 0.0, 0.5, 0.4215], ["N", 0.1667, 0.8333, 0.4215], ["N", 0.0, 0.0, 0.4215], ["N", 0.1667, 0.3333, 0.4215], ["N", 0.3333, 0.6667, 0.4215], ["N", 0.3333, 0.1667, 0.4215], ["N", 0.5, 0.5, 0.4215], ["N", 0.6667, 0.8333, 0.4215], ["N", 0.5, 0.0, 0.4215], ["N", 0.6667, 0.3333, 0.4215], ["N", 0.8333, 0.6667, 0.4215], ["N", 0.8333, 0.1667, 0.4215], ["Ga", 0.0, 0.5, 0.3795], ["Ga", 0.1667, 0.8333, 0.3795], ["Ga", 0.0, 0.0, 0.3795], ["Ga", 0.1667, 0.3333, 0.3795], ["Ga", 0.3333, 0.6667, 0.3795], ["Ga", 0.3333, 0.1667, 0.3795], ["Ga", 0.5, 0.5, 0.3795], ["Ga", 0.6667, 0.8333, 0.3795], ["Ga", 0.5, 0.0, 0.3795], ["Ga", 0.6667, 0.3333, 0.3795], ["Ga", 0.8333, 0.6667, 0.3795], ["Ga", 0.8333, 0.1667, 0.3795], ["N", 0.1667, 0.6667, 0.3657], ["N", 0.3333, 1.0, 0.3657], ["N", 0.1667, 0.1667, 0.3657], ["N", 0.3333, 0.5, 0.3657], ["N", 0.5, 0.8333, 0.3657], ["N", 0.5, 0.3333, 0.3657], ["N", 0.6667, 0.6667, 0.3657], ["N", 0.8333, 1.0, 0.3657], ["N", 0.6667, 0.1667, 0.3657], ["N", 0.8333, 0.5, 0.3657], ["N", 0.0, 0.8333, 0.3657], ["N", 1.0, 0.3333, 0.3657], ["H", 0.3333, 1.0, 0.3438], ["H", 0.1667, 0.1667, 0.3438], ["H", 0.3333, 0.5, 0.3438], ["H", 0.5, 0.8333, 0.3438], ["H", 0.6667, 0.6667, 0.3438], ["H", 0.6667, 0.1667, 0.3438], ["H", 0.8333, 0.5, 0.3438], ["H", 0.0, 0.8333, 0.3438], ["H", 1.0, 0.3333, 0.3438], ["Ga", 0.9942, 0.4991, 0.0002], ["Ga", 0.1647, 0.8313, 0.0013], ["Ga", 0.995, 0.9975, 0.0015], ["Ga", 0.1571, 0.3275, 0.0024], ["Ga", 0.3288, 0.6665, 0.9989], ["Ga", 0.3236, 0.163, 0.9989], ["Ga", 0.4854, 0.4927, 0.9978], ["Ga", 0.6611, 0.8308, 0.001], ["Ga", 0.4937, 0.9977, 0.9997], ["Ga", 0.6617, 0.3295, 0.9998], ["Ga", 0.8275, 0.6631, 0.0041], ["Ga", 0.829, 0.1648, 0.9988], ["N", 0.1624, 0.6643, 0.0138], ["N", 0.3298, 0.0011, 0.0139], ["N", 0.1607, 0.1621, 0.0151], ["N", 0.3251, 0.4992, 0.0136], ["N", 0.4956, 0.8318, 0.0136], ["N", 0.4928, 0.3298, 0.0122], ["N", 0.6547, 0.6592, 0.0136], ["N", 0.829, 0.9987, 0.0137], ["N", 0.6618, 0.163, 0.0135], ["N", 0.8273, 0.4956, 0.0148], ["N", 0.9979, 0.8315, 0.0149], ["N", 0.9918, 0.3318, 0.0143], ["Ga", 0.1663, 0.666, 0.0556], ["Ga", 0.3336, 0.001, 0.0556], ["Ga", 0.1665, 0.166, 0.0563], ["Ga", 0.3328, 0.5006, 0.0554], ["Ga", 0.4992, 0.8333, 0.0555], ["Ga", 0.499, 0.333, 0.0548], ["Ga", 0.6638, 0.6651, 0.0557], ["Ga", 0.833, 0.0007, 0.0557], ["Ga", 0.6663, 0.1661, 0.0553], ["Ga", 0.8328, 0.4985, 0.0562], ["Ga", 0.0007, 0.8337, 0.0564], ["Ga", 0.9984, 0.333, 0.0558], ["N", 0.0, 0.5, 0.0695], ["N", 0.1667, 0.8333, 0.0695], ["N", 0.0, 0.0, 0.0695], ["N", 0.1667, 0.3333, 0.0695], ["N", 0.3333, 0.6667, 0.0695], ["N", 0.3333, 0.1667, 0.0695], ["N", 0.5, 0.5, 0.0695], ["N", 0.6667, 0.8333, 0.0695], ["N", 0.5, 0.0, 0.0695], ["N", 0.6667, 0.3333, 0.0695], ["N", 0.8333, 0.6667, 0.0695], ["N", 0.8333, 0.1667, 0.0695], ["Ga", 0.0, 0.5, 0.1116], ["Ga", 0.1667, 0.8333, 0.1116], ["Ga", 0.0, 0.0, 0.1116], ["Ga", 0.1667, 0.3333, 0.1116], ["Ga", 0.3333, 0.6667, 0.1116], ["Ga", 0.3333, 0.1667, 0.1116], ["Ga", 0.5, 0.5, 0.1116], ["Ga", 0.6667, 0.8333, 0.1116], ["Ga", 0.5, 0.0, 0.1116], ["Ga", 0.6667, 0.3333, 0.1116], ["Ga", 0.8333, 0.6667, 0.1116], ["Ga", 0.8333, 0.1667, 0.1116], ["N", 0.1667, 0.6667, 0.1253], ["N", 0.3333, 1.0, 0.1253], ["N", 0.1667, 0.1667, 0.1253], ["N", 0.3333, 0.5, 0.1253], ["N", 0.5, 0.8333, 0.1253], ["N", 0.5, 0.3333, 0.1253], ["N", 0.6667, 0.6667, 0.1253], ["N", 0.8333, 1.0, 0.1253], ["N", 0.6667, 0.1667, 0.1253], ["N", 0.8333, 0.5, 0.1253], ["N", 0.0, 0.8333, 0.1253], ["N", 1.0, 0.3333, 0.1253], ["Ga", 0.1667, 0.6667, 0.1673], ["Ga", 0.3333, 1.0, 0.1673], ["Ga", 0.1667, 0.1667, 0.1673], ["Ga", 0.3333, 0.5, 0.1673], ["Ga", 0.5, 0.8333, 0.1673], ["Ga", 0.5, 0.3333, 0.1673], ["Ga", 0.6667, 0.6667, 0.1673], ["Ga", 0.8333, 1.0, 0.1673], ["Ga", 0.6667, 0.1667, 0.1673], ["Ga", 0.8333, 0.5, 0.1673], ["Ga", 0.0, 0.8333, 0.1673], ["Ga", 1.0, 0.3333, 0.1673], ["N", 0.0, 0.5, 0.1811], ["N", 0.1667, 0.8333, 0.1811], ["N", 0.0, 0.0, 0.1811], ["N", 0.1667, 0.3333, 0.1811], ["N", 0.3333, 0.6667, 0.1811], ["N", 0.3333, 0.1667, 0.1811], ["N", 0.5, 0.5, 0.1811], ["N", 0.6667, 0.8333, 0.1811], ["N", 0.5, 0.0, 0.1811], ["N", 0.6667, 0.3333, 0.1811], ["N", 0.8333, 0.6667, 0.1811], ["N", 0.8333, 0.1667, 0.1811], ["Ga", 0.0, 0.5, 0.2231], ["Ga", 0.1667, 0.8333, 0.2231], ["Ga", 0.0, 0.0, 0.2231], ["Ga", 0.1667, 0.3333, 0.2231], ["Ga", 0.3333, 0.6667, 0.2231], ["Ga", 0.3333, 0.1667, 0.2231], ["Ga", 0.5, 0.5, 0.2231], ["Ga", 0.6667, 0.8333, 0.2231], ["Ga", 0.5, 0.0, 0.2231], ["Ga", 0.6667, 0.3333, 0.2231], ["Ga", 0.8333, 0.6667, 0.2231], ["Ga", 0.8333, 0.1667, 0.2231], ["N", 0.1667, 0.6667, 0.2369], ["N", 0.3333, 1.0, 0.2369], ["N", 0.1667, 0.1667, 0.2369], ["N", 0.3333, 0.5, 0.2369], ["N", 0.5, 0.8333, 0.2369], ["N", 0.5, 0.3333, 0.2369], ["N", 0.6667, 0.6667, 0.2369], ["N", 0.8333, 1.0, 0.2369], ["N", 0.6667, 0.1667, 0.2369], ["N", 0.8333, 0.5, 0.2369], ["N", 0.0, 0.8333, 0.2369], ["N", 1.0, 0.3333, 0.2369], ["H", 0.3333, 1.0, 0.2588], ["H", 0.1667, 0.1667, 0.2588], ["H", 0.3333, 0.5, 0.2588], ["H", 0.5, 0.8333, 0.2588], ["H", 0.6667, 0.6667, 0.2588], ["H", 0.6667, 0.1667, 0.2588], ["H", 0.8333, 0.5, 0.2588], ["H", 0.0, 0.8333, 0.2588], ["H", 1.0, 0.3333, 0.2588], ["O", 0.6841, 0.8255, 0.9616], ["O", 0.5004, 0.6926, 0.7948], ["Ta", 0.3319, 0.8242, 0.9333], ["Sc", 0.7164, 0.5206, 0.661], ["O", 0.7621, 0.709, 0.7925], ["O", 0.0255, 0.4729, 0.8586], ["Ta", 0.8412, 0.7074, 0.7213], ["O", 0.3675, 0.8514, 0.6868], ["Ta", 0.8114, 0.7992, 0.9413], ["Sc", 0.1953, 0.1975, 0.669], ["Sc", 0.3752, 0.1578, 0.8872], ["O", 0.4821, 0.7493, 0.858], ["Ta", 0.6031, 0.8078, 0.7651], ["O", 0.0683, 0.8633, 0.8054], ["O", 0.5104, 0.0035, 0.6414], ["O", 0.8251, 0.171, 0.9591], ["O", 0.5645, 0.2191, 0.9086], ["O", 0.1947, 0.7268, 0.7369], ["O", 0.297, 0.9825, 0.9147], ["O", 0.8419, 0.3417, 0.9151], ["O", 0.9897, 0.8025, 0.9214], ["Ta", 0.1168, 0.7705, 0.7692], ["O", 0.5487, 0.3105, 0.8629], ["O", 0.793, 0.554, 0.7443], ["Sc", 0.009, 0.8333, 0.6658], ["Sc", 0.8405, 0.0696, 0.8155], ["Sc", 0.6477, 0.5138, 0.7725], ["O", 0.1902, 0.7034, 0.9081], ["O", 0.526, 0.4443, 0.8126], ["O", 0.6807, 0.6589, 0.8516], ["O", 0.9278, 0.6633, 0.692], ["O", 0.3364, 0.1516, 0.6425], ["O", 0.1183, 0.2862, 0.9644], ["Ta", 0.3431, 0.0106, 0.6679], ["Ta", 0.2772, 0.3226, 0.9358], ["Sc", 0.4806, 0.5993, 0.8322], ["O", 0.1627, 0.3388, 0.6432], ["O", 0.3806, 0.706, 0.6387], ["O", 0.9631, 0.7932, 0.8665], ["Ta", 0.5158, 0.8288, 0.6634], ["O", 0.8528, 0.3168, 0.6879], ["Sc", 0.8574, 0.0116, 0.6702], ["O", 0.4178, 0.1377, 0.8117], ["O", 0.3335, 0.6988, 0.9599], ["O", 0.1725, 0.387, 0.9152], ["O", 0.1331, 0.0971, 0.9102], ["O", 0.6742, 0.004, 0.8368], ["O", 0.5621, 0.5022, 0.6399], ["Ta", 0.1437, 0.9691, 0.9367], ["O", 0.6777, 0.856, 0.6418], ["O", 0.1925, 0.8618, 0.6428], ["O", 0.0302, 0.5974, 0.7848], ["Ta", 0.5476, 0.9335, 0.8677], ["O", 0.022, 0.1992, 0.6853], ["O", 0.4789, 0.8313, 0.7415], ["O", 0.9792, 0.2966, 0.8128], ["O", 0.8283, 0.1652, 0.6417], ["O", 0.7409, 0.301, 0.8403], ["O", 0.9779, 0.9531, 0.9619], ["O", 0.9812, 0.4938, 0.9605], ["Ta", 0.4681, 0.5025, 0.7137], ["O", 0.1952, 0.8536, 0.9617], ["O", 0.7037, 0.1188, 0.8862], ["O", 0.5187, 0.1484, 0.6855], ["O", 0.8864, 0.5983, 0.8316], ["Ta", 0.7155, 0.2958, 0.8821], ["Sc", 0.8166, 0.4946, 0.9393], ["O", 0.8277, 0.6593, 0.9648], ["O", 0.0125, 0.4777, 0.6414], ["O", 0.4904, 0.417, 0.745], ["O", 0.4175, 0.4517, 0.9601], ["Ta", 0.5686, 0.3054, 0.8221], ["Ta", 0.7813, 0.6778, 0.8843], ["O", 0.0122, 0.0094, 0.6437], ["O", 0.6645, 0.7117, 0.741], ["O", 0.1944, 0.7751, 0.8449], ["O", 0.6726, 0.0084, 0.684], ["Sc", 0.6517, 0.1431, 0.938], ["O", 0.1718, 0.5313, 0.6927], ["O", 0.707, 0.3779, 0.7915], ["O", 0.2692, 0.1487, 0.9597], ["O", 0.0158, 0.1848, 0.8632], ["O", 0.3816, 0.3188, 0.905], ["O", 0.344, 0.3544, 0.6919], ["O", 0.6938, 0.6158, 0.9208], ["O", 0.4264, 0.9971, 0.8561], ["Ta", 0.6933, 0.1849, 0.6683], ["O", 0.2003, 0.0128, 0.6881], ["O", 0.8778, 0.8707, 0.6936], ["O", 0.2878, 0.8846, 0.7891], ["O", 0.4884, 0.9986, 0.9601], ["O", 0.6756, 0.3281, 0.9604], ["Sc", 0.8949, 0.4439, 0.8115], ["O", 0.4944, 0.8942, 0.9093], ["Ta", 0.3215, 0.6939, 0.7168], ["Ta", 0.0927, 0.3577, 0.8461], ["Sc", 0.0604, 0.6602, 0.8744], ["O", 0.815, 0.8625, 0.9008], ["O", 0.483, 0.6921, 0.6915], ["Sc", 0.0016, 0.3427, 0.9394], ["O", 0.3477, 0.5568, 0.735], ["O", 0.8259, 0.5269, 0.8894], ["O", 0.7478, 0.9754, 0.7786], ["O", 0.9004, 0.9426, 0.8339], ["O", 0.6534, 0.5684, 0.6974], ["O", 0.8635, 0.6877, 0.6394], ["O", 0.0021, 0.8191, 0.7465], ["Sc", 0.0201, 0.0095, 0.8729], ["Ta", 0.2673, 0.9476, 0.8275], ["O", 0.2072, 0.0462, 0.8539], ["Ta", 0.8859, 0.7656, 0.822], ["Ta", 0.0437, 0.3816, 0.6706], ["O", 0.6897, 0.3259, 0.6424], ["O", 0.2805, 0.4485, 0.8386]]}, "definitions": "The barrier for holes is the channel's valence edge less the insulator's, and that for electrons is the insulator's conduction edge less the channel's. By our own rule, the glass's valence edge passes over one filled level for every 20 anions, which in oxides usually puts it 0.2 to 0.7 eV under the highest, and with nitrogen can put it further. Its conduction edge passes over up to as many empty levels that are spread over fewer than ten atoms.", "run_times": ["r²SCAN and HSE06 on the channel's crystal (4 atoms): 11 s on 16 vCPUs (Intel Xeon).", "melt, quench and vibrations of the glass with PET-MAD, 6 runs (99 atoms): 2,067 to 2,148 s each on 4 vCPUs (AMD EPYC).", "r²SCAN relaxation of the glass in the DFT code, 6 runs (99 atoms): 135 to 538 s each on 16 vCPUs (AMD EPYC, Intel Xeon).", "levels of the glass in the DFT code, once with HSE06 and twice with dielectric-dependent PBE0, 6 runs (99 atoms): 218 to 419 s each on 16 vCPUs (AMD EPYC).", "melt and quench of the insulator on the channel with PET-MAD, 10 runs (282 atoms): 587 to 1,859 s each on 16 vCPUs (AMD EPYC, Intel Xeon).", "r²SCAN relaxation of the stack in the DFT code, 10 runs (372 atoms): 340 to 882 s each on 16 vCPUs (AMD EPYC, Intel Xeon)."]}